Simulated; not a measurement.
{"formula": "Pt6Sn2B", "space_group": "C2/m", "property": "Mössbauer parameters", "of": {"nucleus": "119Sn"}, "method": {"name": "r²SCAN", "program": "dft", "known_error": "In our tests its isomer shifts missed 27 measured ones by 0.12 mm/s on average, and its splittings were typically a quarter off, and too large for tin(II)."}, "notes": ["The parameters are for atoms at rest. Velocities are for the γ ray of 23.87 keV. The splitting has the sign of eQVzz, for the excited level's tabulated quadrupole moment Q of −132 mb (Stone, IAEA, INDC(NDS)-0833, 2021).", "The isomer shift is against CaSnO₃ or SnO₂, from the density at the nucleus by a straight line that is fitted to the measured shifts of 27 sites. How well it ranks similar crystals hasn't been tested.", "Spin–orbit coupling is left out, which can move the gradients at and beside Pt and Sn. In our tests it moved some heavy elements' by next to nothing, and Bi's in Bi₂Se₃ by over half."], "structure": {"cell": {"a": 9.681, "b": 5.592, "c": 5.825, "beta": 113.22}, "sites": [["Pt", "4i", 0.2786, 0, 0.2415], ["Pt", "8j", 0.0371, 0.2533, 0.2788], ["Sn", "4i", 0.2207, 0, 0.7362], ["B", "2a", 0, 0, 0]], "relaxed_in": "r²SCAN", "starting_structure": "a calculated one from the Alexandria database"}, "values": {"sites": {"Sn": {"isomer_shift_mm_per_s": 1.65, "quadrupole_splitting_mm_per_s": -0.46, "Vzz_1e21_V_per_m2": 5.15, "asymmetry": 0.72, "Vzz_axis": "at 83° to its shortest bond (to Pt)"}}}, "ground_state": {"method": "r²SCAN", "program": "dft", "energy_above_hull_meV_per_atom": 79, "magnetic_order": "none"}, "notes_on_the_results": {"notes": ["By Löwdin's projections, Sn's valence shell holds 1.47 s and 2.54 p electrons, of which the p orbital along the axis of Vzz holds 0.84 electrons, and the two across it 0.85 each on average. These counts move charge from anions to cations, so they compare only between sites with like neighbours, and to about 0.03 electron. In our tests an imbalance of under 0.2 electron followed the gradient poorly. In a few test crystals an s electron was worth about +3.6 mm/s of shift, and a p electron −0.4."]}, "run_times": {"this_property": ["r²SCAN single point with electric field gradients, 2 runs (9 atoms): 19 s (1,296 k-points) and 40 s (2,800 k-points) on 16 vCPUs (AMD EPYC).", "r²SCAN single point (9 atoms, 675 k-points): 17 s on 16 vCPUs (AMD EPYC).", "Together these used 20 vCPU-minutes."]}}